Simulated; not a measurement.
{"formula": "VNiGa", "space_group": "P-62m", "property": "relaxed structure and formation energy", "method": {"name": "r²SCAN", "program": "dft", "known_error": "On magnetic metals in our tests, it missed measured formation enthalpies by 0.08 eV per atom and volumes by 2% on average. Its competing phases and elements may have used any of our builds. Put on one zero, their energies agreed within 0.13 meV per atom in nine of ten, but about one magnetic run in fifty ended in another state."}, "notes": ["A learned potential took the relaxation's first steps, and DFT finished it. No distortion of lower symmetry was looked for, except any that an order of spins or orbitals brings, so the crystal may be unstable against one.", "The hull is built from a list of measured and predicted phases of these elements, in the same method. Most of those were relaxed by a learned potential and then loosely by DFT, which in a few left the potential's cell as it was.", "In our tests the cohesive energies of 22 transition metals missed by 0.4 eV per atom on average, and a compound carries its elements' errors in proportion.", "The states at the Fermi level are averaged over about 0.1 eV.", "A label such as Ni1 counts that element's sites, in the structure's order.", "The formation energy is relative to bcc V, ferromagnetic fcc Ni and α-Ga.", "r²SCAN can give a metal moments that are too large, or that the real one lacks, and can choose the wrong order."], "caution": "Some of these results are doubtful; see the notes after them.", "values": {"formation_energy_eV_per_atom": -0.285, "energy_above_hull_meV_per_atom": 61, "cohesive_energy_eV_per_atom": 4.34, "band_gap_eV": 0.0, "states_at_fermi_level_per_eV_per_atom": 0.95, "unenhanced_sommerfeld_coefficient_mJ_per_K2_per_mol_of_atoms": 2.24, "density_g_per_cm3": 7.78, "volume_Å3_per_atom": 12.76, "magnetic_order": "antiferromagnetic", "kind_of_order_is_decided_in_this_method": true, "net_moment_μB_per_formula_unit": 0.0, "dimensions_of_bonding": 3, "is_polar": false, "nearest_neighbours_Å": {"Ni–Ga": 2.44, "V–Ni": 2.59}, "neighbours": {"V": "5 Ni (4 at 2.59 and 1 at 2.60 Å), 6 Ga (2 at 2.71 and 4 at 2.73 Å) and 2 V at 2.73 Å", "Ni1": "6 Ga at 2.44 Å, 3 V at 2.60 Å and 2 Ni at 2.73 Å", "Ni2": "3 Ga at 2.48 Å, 6 V at 2.59 Å and 2 Ni at 2.73 Å", "Ga": "4 Ni (2 at 2.44 and 2 at 2.48 Å), 6 V (2 at 2.71 and 4 at 2.73 Å) and 2 Ga at 2.73 Å [anticuboctahedron]"}, "lowest_mixture_of_other_formulas": [{"formula": "V2NiGa", "space_group": "Immm", "share_of_atoms": 0.667, "formation_energy_eV_per_atom": -0.3, "structure_is_from": "Alexandria"}, {"formula": "NiGa", "space_group": "P6/mmm", "share_of_atoms": 0.333, "formation_energy_eV_per_atom": -0.402, "structure_is_by_analogy": true}], "energy_above_that_mixture_meV_per_atom": 49}, "structure": {"cell": {"a": 6.964, "c": 2.734}, "sites": [["V", "3f", 0.3732, 0, 0], ["Ni", "1a", 0, 0, 0], ["Ni", "2d", "1/3", "2/3", 0.5], ["Ga", "3g", 0.709, 0, 0.5]], "relaxed_in": "r²SCAN", "before_relaxation": {"source": "a calculated one from the Alexandria database", "space_group": "P-62m", "cell": {"a": 6.996, "c": 2.733}, "sites": [["V", "3f", 0.3713, 0, 0], ["Ni", "1a", 0, 0, 0], ["Ni", "2d", "1/3", "2/3", 0.5], ["Ga", "3g", 0.708, 0, 0.5]]}}, "notes_on_the_results": {"notes": ["The crystal lies 61 meV per atom above another structure of this formula, one from Alexandria in space group P6_3/mmc. That structure has a formation energy of −0.346 eV per atom and 12.8 Å³ per atom, and is listed with 6 atoms in its primitive cell. On its own mesh of k-points, that structure's gap is zero in r²SCAN.", "The NiGa in the mixture lies 41 meV per atom below a measured form, which is in space group Pm-3m (COD 1523760).", "A non-collinear magnetic order, of which none was calculated, is likely to be lower.", "In its magnetic order, a distortion shifts atoms by up to 0.02 Å, which is averaged out in the structure that is given."]}, "run_times": {"relaxation_and_ground_state": ["The learned potential PET-OMat, first guess at the structure, which DFT may not use (9 atoms): 10 s on 4 vCPUs (AMD EPYC).", "r²SCAN single point, 12 runs: from 15 s (9 atoms, 325 k-points, light settings) to 83 s (9 atoms, 325 k-points, spin-polarised, light settings) on 4 vCPUs (Intel Xeon), summing to 7.3 min.", "r²SCAN single point, 7 runs (spin-polarised): from 19 s (18 atoms, 175 k-points, light settings) to 91 s (18 atoms, 441 k-points) on 16 vCPUs (Intel Xeon), summing to 4.0 min.", "r²SCAN relaxation, 4 runs (spin-polarised): from 24 s (9 atoms, 378 k-points, 5 steps) to 88 s (18 atoms, 189 k-points, 6 steps) on 16 vCPUs (Intel Xeon), summing to 2.8 min.", "r²SCAN single point with band energies (18 atoms, 441 k-points, bands at 173 k-points, spin-polarised): 1.9 min on 16 vCPUs (Intel Xeon).", "Together these used 2.8 vCPU-hours."]}}